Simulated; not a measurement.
{"step": "AlCl4* → AlCl3* + Cl*", "face": "Al₃Ta(110)", "about": "Part of a network of reactions for the thermal atomic layer deposition of Al3Ta on itself. The slab was cut from the crystal at rev-vdW-DF2's lattice (a = 3.846, c = 8.550 Å), and is 8.1 Å thick, with its lowest 57% of atoms held and Al outermost. In rev-vdW-DF2 it had the lowest surface energy of 23 endings of 9 low-index faces that aren't polar, each in its smallest cell, at chemical potentials midway between those of the film's equilibria with its two neighbouring solids. In rev-vdW-DF2's tests of this slab with Cl, CO and an adatom, a finer k-mesh than the energies' moved an energy of adsorption by up to 0.01 eV (0.7%), a wider cell (where the site was the same) by 0.01 eV (0.6%), and more held layers by 0.04 eV (2.3%), where the percentages are of those energies' mean size.", "method": "Plane-wave PAW DFT in our DFT code. rev-vdW-DF2 made the structures and vibrations, from starts that learned potentials proposed, and r²SCAN+rVV10, optB88-vdW and RPBE are single points on those structures. optB88-vdW is close kin to rev-vdW-DF2, so their agreement shows little, and RPBE has no dispersion, so it binds large fragments too weakly. A star marks what is adsorbed. Each fragment is alone in its cell on a clean face, where a film that grows is crowded and rough. Energies are electronic, with no zero-point energy unless they say so. The slab is Al66Ta18, with its lowest 48 atoms held, in a cell of 1.40 nm² by 25 Å, with a dipole correction. Its k-mesh is 2×2 shifted for structures and 3×3 for energies, which are extrapolated from a Gaussian smearing of 0.2 eV. Each energy had a search for lower electronic states. rev-vdW-DF2's also tested for a magnet, and the other methods have spin only where it found one. Wavenumbers are with the slab held still, so by the reduced mass the stretch of a bond to one of its atoms is too low, by up to about half where that atom is much the lighter. Reactants and products are each at their lowest found, and apart, from runs that aren't among those timed here. For a metal complex that any cycle doses, a whole silane, H2, O2, O3 and N2O, that is only among the forms in which it lands from the gas. Atoms count as bonded within 1.22 times the sum of their covalent radii plus 0.1 Å, and hollows of different stacking aren't told apart.", "search": "The learned potential PET-MAD began 18 scans and 40 guesses with the bonds half made, and refined the lowest, which it also tried at 24 other places. Another learned potential climbed from 32 copies of the lowest tops. DFT tried 1 of the lowest paths, and a lower one may exist. Moves between sites and conformers are taken to be faster than the step. One calculator jumped between all these structures, which is the likely cause of any warning on its trajectory's energy.", "known_errors": ["Against 15 barriers of small molecules on Ru, Rh, Ir and NiAl, derived from measurements (three are those of functionals that match molecular beams, one of them RPBE), the mean absolute error was 0.41 eV (46% of the mean size) in rev-vdW-DF2, 0.50 (55%) in r²SCAN+rVV10, 0.35 (39%) in optB88-vdW and 0.16 (18%) in RPBE. On average rev-vdW-DF2 put the 7 from the gas 0.56 eV (77%) too low, the 5 splittings on the surface 0.29 eV (31%) too low and the 3 recombinations 0.28 eV (22%) too high. In rev-vdW-DF2, 29 differences between them of over 0.2 eV (0.87 on average) were 58% off, and 86% had the right sign. So rev-vdW-DF2 missed our pass mark (0.2 eV and 25%, with differences under 50% off and 85% right in sign). RPBE met it. Trends between faces are barely tested. No measured case had a halogen, a precursor or a large ligand, or was on Mo or a silicide.", "In all 26 whole reactions that were checked against tabulated enthalpies (of metal halides, carbonyls and RuO₄), all four methods put the way from the gaseous precursor to the film too far uphill, by a mean 1.6 to 1.9 eV a molecule (47% to 57% of the mean size). Their spread doesn't show this error, and how it's shared among the steps is unknown.", "A random 162 steps were searched again on PET-MAD alone, about three times as hard and from another seed. In rev-vdW-DF2 its top was over 0.1 eV lower (about 14% of a typical barrier) in 24, and that much higher in 11. Only 10 of the lower ones were converged saddles that lead to the products, and those were at most 0.5 eV lower.", "As a test of the program alone, VASP made r²SCAN+rVV10 single points on the same structures for 1099 steps of smaller fragments without spin. Its barriers differed from our DFT code's by a mean 0.004 eV (0.6% of their mean size), and by at most 0.03."], "outcome": "The top is a saddle that was converged on DFT's forces, with a negative curvature along its mode. DFT relaxations from its two sides gave the structures before and after it. Those could stop at 0.05 eV/Å, so either may be a shelf and no true minimum.", "top_above_the_reactants_eV": {"rev-vdW-DF2": 0.05, "r²SCAN+rVV10": 0.06, "optB88-vdW": 0.05, "RPBE": 0.03, "range": "0.03 eV, of values near zero (0.01 eV without RPBE)"}, "reaction_energy_eV": {"rev-vdW-DF2": -0.16, "r²SCAN+rVV10": -0.17, "optB88-vdW": -0.19, "RPBE": -0.34, "range": "0.18 eV, 84% of their mean size (0.03 eV without RPBE)", "signs": "agree"}, "rates": {"about": "By transition-state theory, at kT/h over the highest in free energy of the top and the two sides, with no tunnelling, diffusion or count of equivalent paths. Where two fragments meet, a constant is per site, and is to be multiplied by both coverages. The adsorbate's atoms vibrate harmonically on a rigid slab, with imaginary modes and those under 50 cm⁻¹ raised to that, which understates the entropy of what is loosely bound.", "°C": [200, 300, 400], "forward": {"rev-vdW-DF2_zero_point_change_to_the_top_eV": 0.0, "rev-vdW-DF2_prefactor_over_the_top_at_300_°C_per_s": "2.7e+12", "log10_rate_constant_per_s": {"rev-vdW-DF2": [11.9, 12.0, 12.1], "r²SCAN+rVV10": [11.8, 11.9, 12.0], "optB88-vdW": [12.0, 12.1, 12.1], "RPBE": [12.2, 12.2, 12.3], "range": [0.4, 0.3, 0.3], "range_without_RPBE": [0.2, 0.2, 0.1]}}, "backward": {"rev-vdW-DF2_zero_point_change_to_the_top_eV": 0.0, "rev-vdW-DF2_prefactor_over_the_top_at_300_°C_per_s": "6.9e+11", "log10_rate_constant_per_s": {"rev-vdW-DF2": [9.6, 10.0, 10.2], "r²SCAN+rVV10": [9.4, 9.8, 10.1], "optB88-vdW": [9.4, 9.8, 10.1], "RPBE": [7.9, 8.6, 9.1], "range": [1.7, 1.4, 1.1], "range_without_RPBE": [0.2, 0.2, 0.1]}}}, "in_rev-vdW-DF2": {"apart": {"AlCl4*": "Al to 4 Al and 1 Ta; Cl to 1 Al (×4)", "AlCl3*": "Al to 4 Al and 1 Ta; Cl to 1 Al (×2)", "Cl*": "Cl to 2 Al"}, "along_the_path": {"before": {"eV_against_the_top_on_the_structures_mesh": -0.05, "parting_Al1–Cl2_Å": 2.44, "bonded": "Al to 4 Al and 1 Ta; Cl to 1 Al (×4)"}, "top": {"eV_against_the_top_on_the_structures_mesh": 0.0, "parting_Al1–Cl2_Å": 2.99, "bonded": "Al to 4 Al and 1 Ta; Cl to 1 Al (×4)"}, "after": {"eV_against_the_top_on_the_structures_mesh": -0.12, "parting_Al1–Cl2_Å": 3.66, "bonded": "Al to 4 Al and 1 Ta; Cl to 2 Al; Cl to 1 Al (×3)"}}, "at_the_top": {"bonds_to_the_slab_Å": {"Al1–Ta(s)": [2.71], "Al1–Al(s)": [2.87, 2.92, 2.94, 3.05], "Cl2–Al(s)": [2.25], "Cl3–Al(s)": [2.36], "Cl4–Al(s)": [2.46], "Cl5–Al(s)": [2.45]}, "own_bonds_Å": {"Al1–Cl3": 2.4, "Al1–Cl4": 2.31, "Al1–Cl5": 2.31}, "bader_charge_e": -1.9, "bader_charges_e": {"Al1": 1.47, "Cl2": -0.82, "Cl3": -0.86, "Cl4": -0.85, "Cl5": -0.85}, "work_function_eV": {"clean": 4.01, "with_it": 4.62}, "d_band_centre_of_the_bonded_atoms_when_clean_eV": 0.47, "largest_move_of_a_slab_atom_Å": 0.12, "wavenumbers_cm-1": "50i 51 67 80 132 133 149 160 176 180 208 250 268 332 369", "structure_Å": "Al1 0.00 0.00 1.50; Cl2 -2.05 -2.03 2.28; Cl3 1.57 1.61 2.35; Cl4 -1.62 1.35 2.44; Cl5 1.22 -1.70 2.48; Ta(s) -0.11 -0.08 -1.21; Al(s) 1.29 -2.23 0.10; Al(s) -1.52 2.06 0.09; Al(s) -1.52 -2.24 0.10; Al(s) 1.31 2.10 0.06"}}, "run_times": ["a search for a fragment's poses with the learned potential PET-MAD (89 atoms): 379 s on 16 vCPUs (AMD EPYC).", "a search for a step's saddles with the learned potential PET-MAD (89 atoms): 1,022 s on 16 vCPUs (Intel Xeon).", "rev-vdW-DF2 search for a saddle and its ends in our DFT code, with the learned potential PET-MAD choosing the steps (89 atoms): 301 s on 16 vCPUs (AMD EPYC).", "rev-vdW-DF2 relaxation of a slab in our DFT code (84 atoms): 35 s on 16 vCPUs (AMD EPYC).", "rev-vdW-DF2 single point on a slab in our DFT code, with a search for lower electronic states, 3 runs (84 to 89 atoms): 18 to 261 s each on 16 vCPUs (AMD EPYC, Intel Xeon).", "r²SCAN+rVV10 single point on a slab in our DFT code, with a search for lower electronic states, 2 runs (84 to 89 atoms): 126 to 297 s each on 16 vCPUs (AMD EPYC, Intel Xeon).", "optB88-vdW single point on a slab in our DFT code, with a search for lower electronic states, 2 runs (84 to 89 atoms): 29 to 48 s each on 16 vCPUs (AMD EPYC).", "RPBE single point on a slab in our DFT code, with a search for lower electronic states, 2 runs (84 to 89 atoms): 28 to 33 s each on 16 vCPUs (AMD EPYC).", "searches for saddles and their ends with a learned potential, and not DFT (89 atoms): 19 s on one shared H100.", "rev-vdW-DF2 force constants of an adsorbate by finite differences in our DFT code (89 atoms): 779 s on 16 vCPUs (AMD EPYC)."]}